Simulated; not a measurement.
{"fragment": "Hf(HF)NF3", "formula": "HfHNF4", "face": "HfN(100)", "about": "Part of a network of reactions for the thermal atomic layer deposition of HfN on itself. The slab was cut from the crystal at rev-vdW-DF2's lattice (a = 4.529 Å), and is 6.9 Å thick, with its lowest 50% of atoms held and Hf and N outermost. In rev-vdW-DF2 it had the lowest surface energy of 6 endings with the film's own formula, of 6 low-index faces that aren't polar, each in its smallest cell. In rev-vdW-DF2's tests of this slab with Cl, CO and an adatom, a finer k-mesh than the energies' moved an energy of adsorption by up to 0.02 eV (1.1%), a wider cell (where the site was the same) by 0.01 eV (0.6%), and more held layers by 0.07 eV (3.0%), where the percentages are of those energies' mean size. Its low work function can bring the program's warning of density in the vacuum, but 7.5 Å more vacuum moved the energies of NH₃, NH₂ and Br by at most 0.001 eV (0.1% of their binding). Vibrations are taken on a rigid slab, so by the reduced mass the stretch of a bond to one of its N, other than H's, can be a quarter or more too low.", "method": "Plane-wave PAW DFT. rev-vdW-DF2 made the structures and vibrations, from starts that learned potentials proposed, and r²SCAN+rVV10, optB88-vdW and RPBE are single points on those structures. optB88-vdW is close kin to rev-vdW-DF2, so their agreement shows little, and RPBE has no dispersion, so it binds large fragments too weakly. A star marks what is adsorbed. Each fragment is alone in its cell on a clean face, where a film that grows is crowded and rough. Energies are electronic, with no zero-point energy unless they say so. The slab is Hf40N40, with its lowest 40 atoms held, in a cell of 1.03 nm² by 25 Å, with a dipole correction. Its k-mesh is 2×2 shifted for structures and 3×3 for energies, which are extrapolated from a Gaussian smearing of 0.2 eV. Each energy had a search for lower electronic states. rev-vdW-DF2's also tested for a magnet, and the other methods have spin only where it found one. Free molecules and solids were relaxed in rev-vdW-DF2 too, in cells and meshes of their own, and each method has one cutoff for them and the slab. Atoms count as bonded within 1.22 times the sum of their covalent radii plus 0.1 Å, and hollows of different stacking aren't told apart. Wavenumbers are with the slab held still, so by the reduced mass the stretch of a bond to one of its atoms is too low, by up to about half where that atom is much the lighter.", "search": "The learned potential PET-MAD relaxed 112 starts, which were made by docking it at random sites. It then tried 96 changes to the lowest. Another learned potential relaxed 144 more starts. DFT relaxed 4 of the proposed structures.", "known_errors": ["Against 9 binding energies of H, O and small molecules on Ru, Rh and Ir, derived from measurements, the mean absolute error was 0.33 eV (29% of the mean size) in rev-vdW-DF2, 0.49 (43%) in r²SCAN+rVV10, 0.33 (29%) in optB88-vdW and 0.29 (25%) in RPBE. In rev-vdW-DF2, all of them were too strong. RPBE's error is mostly that of NH₃ and two alkanes, which it binds too weakly or not at all. In rev-vdW-DF2, 7 differences between them of over 0.2 eV (0.61 on average) were 25% off, and 100% had the right sign. So rev-vdW-DF2 missed our pass mark (0.2 eV and 25%, with differences under 50% off and 85% right in sign). Trends between faces are barely tested. No measured case had a halogen, a precursor or a large ligand, or was on Mo or a compound.", "In all 26 whole reactions that were checked against tabulated enthalpies (of metal halides, carbonyls and RuO₄), all four methods put the way from the gaseous precursor to the film too far uphill, by a mean 1.6 to 1.9 eV a molecule (47% to 57% of the mean size). Their spread doesn't show this error, and how it's shared among the steps is unknown.", "A random 75 early fragments were searched again, about three times as hard and from another seed. In rev-vdW-DF2 that found a state over 0.1 eV lower (3% of a mean formation energy) in 6 of them, by at most 0.8 eV. The larger ones among them had had about 50 to 65 starts on PET-MAD, where later ones have 112."], "first_starts_that_became_something_else_on_PET-MAD": {"Hf(NH)F4*": 41, "HfNF4* + H*": 33, "HfNF3* + HF*": 3, "Hf(NH)F3* + F*": 2, "others": 1}, "formation_energy_eV": {"reaction": "Hf(solid) + 4 HF(g) + NH3(g) → Hf(HF)NF3* + 3 H2(g)", "rev-vdW-DF2": -9.07, "r²SCAN+rVV10": -10.18, "optB88-vdW": -9.72, "RPBE": -7.58, "range": "2.60 eV, 28% of their mean size (1.11 eV without RPBE)", "signs": "agree"}, "in_rev-vdW-DF2": {"bonded": "Hf to 4 Hf and 1 N; F to 1 Hf (×3); N to 1 Hf", "bonds_to_the_slab_Å": {"Hf1–N(s)": [2.15], "Hf1–Hf(s)": [3.01, 3.28, 3.28, 3.42], "F4–Hf(s)": [2.18], "F5–Hf(s)": [2.18], "F6–Hf(s)": [2.18], "N7–Hf(s)": [1.98]}, "own_bonds_Å": {"Hf1–F2": 2.29, "F2–H3": 1.01, "Hf1–F4": 2.1, "Hf1–F5": 2.1, "Hf1–F6": 2.52, "Hf1–N7": 1.88}, "bader_charge_e": -1.46, "bader_charges_e": {"Hf1": 2.33, "F2": -0.73, "H3": 0.72, "F4": -0.77, "F5": -0.77, "F6": -0.8, "N7": -1.44}, "work_function_eV": {"clean": 2.87, "with_it": 3.62}, "d_band_centre_of_the_bonded_atoms_when_clean_eV": 1.44, "largest_move_of_a_slab_atom_Å": 0.35, "wavenumbers_cm-1": "70 94 101 125 126 146 158 184 212 267 292 311 326 404 407 430 622 791 876 1081 2589", "poses_and_their_eV_above_it_on_the_structures_mesh": [["Hf to 4 Hf and 1 N; F to 1 Hf (×3); N to 1 Hf", 0.0], ["Hf to 4 Hf and 1 N; F to 1 Hf (×3); N to 1 Hf", 0.18], ["Hf to 4 Hf and 1 N; F to 1 Hf (×3); N to 1 Hf", 0.54]], "structure_Å": "Hf1 0.00 0.00 2.23; F2 1.16 -0.58 4.12; H3 1.85 -0.92 3.47; F4 -0.64 -1.99 2.11; F5 1.21 1.71 2.11; F6 2.25 -1.12 2.12; N7 -1.68 0.84 2.14; Hf(s) -0.87 -2.19 -0.05; Hf(s) 1.23 2.01 -0.05; Hf(s) -1.97 0.99 0.19; Hf(s) 2.28 -1.14 -0.05; N(s) 0.18 -0.09 0.10"}, "run_times": ["a search for a fragment's poses with the learned potential PET-MAD (87 atoms): 1,123 s on 16 vCPUs (Intel Xeon).", "relaxations with a learned potential, and not DFT (87 atoms): 36 s on one shared H100.", "rev-vdW-DF2 relaxation of a slab, 5 runs (80 to 87 atoms): 41 to 697 s each on 16 vCPUs (AMD EPYC, Intel Xeon).", "rev-vdW-DF2 single point on a slab, with a search for lower electronic states, 3 runs (80 to 87 atoms): 50 to 2,299 s each on 16 vCPUs (AMD EPYC, Intel Xeon).", "r²SCAN+rVV10 single point on a slab, with a search for lower electronic states, 2 runs (80 to 87 atoms): 185 to 383 s each on 16 vCPUs (AMD EPYC, Intel Xeon).", "optB88-vdW single point on a slab, with a search for lower electronic states, 2 runs (80 to 87 atoms): 68 to 89 s each on 16 vCPUs (AMD EPYC, Intel Xeon).", "RPBE single point on a slab, with a search for lower electronic states, 2 runs (80 to 87 atoms): 60 to 72 s each on 16 vCPUs (AMD EPYC, Intel Xeon).", "rev-vdW-DF2 force constants of an adsorbate by finite differences in the DFT code, 2 runs (87 atoms): 504 to 902 s each on 16 vCPUs (Intel Xeon)."]}